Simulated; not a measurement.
{"formula": "Ca2LaYTe4", "space_group": "P2/m", "property": "band gap", "method": {"name": "HSE06, without phonons or spin–orbit coupling, but for the values that name the coupling", "program": "dft", "known_error": "In our tests HSE06 closed several narrow gaps, of up to 0.3 eV, and an optical one of 0.75 eV. A zero can also be false where the real crystal has a lower symmetry."}, "notes": ["The calculation keeps the crystal's symmetry, so it could miss a gap that needs orbitals or charges to order, or atoms to pair."], "values": {"band_gap_eV": 0.0, "band_gap_with_spin_orbit_eV": 0.0}, "structure": {"cell": {"a": 7.691, "b": 4.427, "c": 7.808, "beta": 109.05}, "sites": [["Ca", "1a", 0, 0, 0], ["Ca", "1e", 0.5, 0.5, 0], ["La", "1f", 0, 0.5, 0.5], ["Y", "1g", 0.5, 0, 0.5], ["Te", "2m", 0.2606, 0, 0.7565], ["Te", "2n", 0.2579, 0.5, 0.2496]], "relaxed_in": "r²SCAN+rVV10", "starting_structure": "a calculated one from the Alexandria database"}, "ground_state": {"method": "r²SCAN+rVV10", "program": "dft", "energy_above_hull_meV_per_atom": 43, "band_gap_eV": 0.0, "band_gap_with_spin_orbit_eV": 0.0, "magnetic_order": "none"}, "notes_on_the_results": {"notes": ["When HSE06 is made self-consistent with spin–orbit coupling, there is still no gap."]}, "run_times": {"this_property": ["HSE06 single point with band energies (8 atoms, 54 k-points, bands at 12 k-points): 31 s on 16 vCPUs (AMD EPYC).", "r²SCAN+SOC single point with band energies (8 atoms, 120 k-points, with a search for the band edges over many further k-points): 16 s on 16 vCPUs (AMD EPYC).", "HSE06+SOC single point with band energies (8 atoms, 54 k-points, bands at 2 k-points): 2.5 min on 32 vCPUs (AMD EPYC).", "r²SCAN single point (8 atoms, 36 k-points): 8 s on 4 vCPUs (AMD EPYC).", "r²SCAN single point (8 atoms, 336 k-points): 9 s on 16 vCPUs (AMD EPYC).", "r²SCAN single point with band energies (8 atoms, 200 k-points, bands at 265 k-points): 12 s on 16 vCPUs (AMD EPYC).", "Together these used 98 vCPU-minutes."]}}